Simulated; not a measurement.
{"formula": "LaRh2", "space_group": "Fd-3m", "property": "relaxed structure and ground state", "method": {"name": "PBE", "program": "VASP 6.6.1", "in_general": "The crystal is relaxed with density functional theory in VASP, a plane-wave PAW code, using PBE, a GGA functional, with spin. DFT starts from a learned potential's guess (PET-MAD or PET-OMat) where that lies near the starting structure, and from the starting structure too where the guess goes far. A few collinear magnetic orders are tried wherever a moment survives, and the relaxation keeps the starting symmetry unless such an order lowers it. All this is at 0 K, for perfectly ordered crystals, without zero-point energy, spin–orbit coupling, a Hubbard U or long-range dispersion forces. VASP gives the energies, forces and stresses, and our own optimiser moves the atoms and the cell, with the stress corrected for the finite cutoff."}, "structure": {"origin_choice": 2, "cell": {"a": 7.698}, "sites": [["La", "8a", 0.125, 0.125, 0.125], ["Rh", "16d", 0.5, 0.5, 0.5]], "relaxed_in": "PBE", "starting_structure": "a measured one from the Crystallography Open Database", "before_relaxation": {"space_group": "Fd-3m", "origin_choice": 2, "cell": {"a": 7.628}, "sites": [["La", "8a", 0.125, 0.125, 0.125], ["Rh", "16d", 0.5, 0.5, 0.5]]}}, "values": {"volume_Å3_per_atom": 19.01, "density_g_per_cm3": 10.04, "formation_energy_eV_per_atom": -0.677, "band_gap_eV": 0.0, "magnetic_order": "none"}, "measured": ["Measured at an unlisted temperature: a = 7.628 Å (Transactions of the Metallurgical Society of AIME 245, 1561, 1969; COD 1539384). The relaxed volume is 2.8% larger."], "notes_on_the_results": {"notes": ["Relaxed LaRh₂: space group Fd-3m, 6 atoms in the primitive cell, 19.01 Å³ per atom, 10.04 g/cm³", "Neighbours: La has 12 Rh at 3.19 Å and 4 La at 3.33 Å. Rh has 6 Rh at 2.72 Å and 6 La at 3.19 Å [icosahedron].", "Formation energy: −0.677 eV per atom, from double hcp La (space group P6_3/mmc) and fcc Rh (space group Fm-3m).", "Magnetism: no moments. No lower state came from starting with parallel spins.", "Band gap (PBE): none, so it is a metal. The density of states at the Fermi level, averaged over about 0.1 eV, is 0.48 per eV per atom."]}, "run_times": {"this_calculation": ["The learned potential PET-MAD, first guess at the structure, which DFT may not use (6 atoms): 12 s on 4 vCPUs (AMD EPYC).", "VASP, PBE single point, 4 runs (6 atoms): from 28 s (4×4×4 k-mesh, spin-polarised, light settings) to 44 s (432 k-points) on 16 vCPUs (AMD EPYC), summing to 2.5 min.", "The learned potential PET-OMat, finite-difference Hessian to precondition DFT's relaxation (6 atoms): 10 s on 4 vCPUs (AMD EPYC).", "VASP, PBE relaxation (6 atoms, 6×6×6 k-mesh, 2 steps): 55 s on 16 vCPUs (AMD EPYC).", "VASP, PBE single point with band energies (6 atoms, 7×7×7 k-mesh, bands at 45 k-points): 86 s on 16 vCPUs (AMD EPYC).", "Together these used 79 vCPU-minutes."]}}